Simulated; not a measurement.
{"formula": "Na3YPu2Te6", "space_group": "C2/m", "property": "magnetic ground state among collinear orders", "method": {"name": "r²SCAN+rVV10", "program": "dft", "known_error": "On compounds of Ce, Yb and the actinides in our tests, it told rightly whether a magnet has a net moment or is an antiferromagnet in 29 of 41, and gave moments to 30 of 43 that have no magnetic order."}, "notes": ["The moments are spins alone, and a site's is that within a sphere whose radius is about 0.4 of its atom's shortest bond.", "A label such as Te1 counts that element's sites, in the structure's order.", "The values with spin–orbit coupling rest on a further run, with no atom moved and the spins started along c. All the others leave it out. A small change in an actinide's spin doesn't show that the coupling matters little.", "A partly filled 5f shell has several states in r²SCAN, and a calculation can end in one that is up to 0.1 eV per atom above the lowest, with another gap and another ranking of the magnetic orders.", "The moments on plutonium are the spins alone, without the orbital moment, which opposes the spin and is usually as large or larger. The real moments on plutonium, and their order, may be quite different, or they may vanish. With five 5f electrons plutonium's real moment is about 1 μB at most, and with six it is zero, so a larger spin here doesn't mean a larger real moment.", "With moments on an open 5f shell, the gap in r²SCAN+rVV10 was typically one to two thirds of HSE06's in our tests, both without spin–orbit coupling, which may narrow them."], "caution": "Some of these results are doubtful; see the notes after them.", "structure": {"cell": {"a": 7.789, "b": 13.385, "c": 7.807, "beta": 109.24}, "sites": [["Na", "2a", 0, 0, 0], ["Na", "4g", 0, 0.3322, 0], ["Y", "2d", 0, 0.5, 0.5], ["Pu", "4h", 0, 0.1667, 0.5], ["Te", "4i", 0.2509, 0, 0.7377], ["Te", "8j", 0.2429, 0.3358, 0.7384]], "relaxed_in": "r²SCAN+rVV10", "starting_structure": "a calculated one from the Alexandria database"}, "values": {"magnetic_order": "antiferromagnetic", "kind_of_order_is_decided_in_this_method": true, "net_moment_μB_per_formula_unit": 0.0, "site_moments_μB": {"Pu": [4.96, -4.96], "Te1": [0.05, -0.05]}, "with_spin_orbit": {"sizes_of_spin_moments_μB": {"Pu": 4.79}}, "without_it_on_the_same_k_points": {"sizes_of_spin_moments_μB": {"Pu": 4.96}}, "list_of_orders": [{"order": "the ground state's order (spins opposed in none of the Pu–Pu pairs at 4.46 Å, all at 4.49 Å and all at 7.81 Å)", "energy_meV_per_magnetic_atom": -1.7}, {"order": "spins opposed in none of the Pu–Pu pairs at 4.46 Å, none at 4.49 Å and all at 7.81 Å", "energy_meV_per_magnetic_atom": -0.1}, {"order": "parallel spins", "energy_meV_per_magnetic_atom": 0}, {"order": "spins opposed in half of the Pu–Pu pairs at 4.46 Å, 1/4 at 4.49 Å and none at 7.81 Å", "energy_meV_per_magnetic_atom": 0.4}, {"order": "spins opposed in all of the Pu–Pu pairs at 4.46 Å, all at 4.49 Å and none at 7.81 Å", "energy_meV_per_magnetic_atom": 2.6}]}, "ground_state": {"method": "r²SCAN+rVV10", "program": "dft", "energy_above_hull_meV_per_atom": 0}, "notes_on_the_results": {"notes": ["By their coarse meshes of k-points, the list's energies can be several meV off.", "Spins are parallel out to 4.46 Å, and opposed in all of the Pu–Pu pairs at 4.49 Å.", "This is the lowest state found from 13 collinear starts. The list's distances and energies, per Pu, are from rougher runs with fewer k-points, on the structure relaxed from parallel spins. With the full k-points, and relaxed only where that promised a gain, this state lies 1.7 meV per Pu below parallel spins. Relaxing this order promised next to no gain, so its structure is the one to which the parallel start relaxed. The list leaves out further states, from +0.8 up.", "The ground state's band edges weren't searched for again with spin–orbit coupling, so its gap with that may be too wide."]}}